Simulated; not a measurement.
{"formula": "YPt", "space_group": "Pnma", "property": "relaxed structure and ground state", "method": {"name": "r²SCAN+D4", "program": "dft", "in_general": "The crystal is relaxed with density functional theory in a plane-wave PAW code, using r²SCAN+D4, with spin. That is r²SCAN, a meta-GGA functional, with the D4 correction for dispersion forces. DFT starts from a learned potential's guess (PET-MAD or PET-OMat) where that lies near the starting structure, and from the starting structure too where the guess goes far. A few collinear magnetic orders are tried wherever a moment survives, and the relaxation keeps the starting symmetry unless such an order lowers it. All this is at 0 K, for perfectly ordered crystals, without zero-point energy, spin–orbit coupling or a Hubbard U. D4 adds an attraction between pairs of atoms, whose strength goes by their elements, their numbers of neighbours and their estimated charges, and a term for triples. For many elements the pairs' strength can change abruptly with the number of neighbours, which put steps of up to 40 meV per atom in the energies of their measured crystals as we scaled the cells. Such steps turned up with Be, Na, Mg, K, Ca, Cr, Mn, Fe, Co, Ni, Rb, Sr, Tc, Ru, Pd, In, Sn, Cs, Ba, Eu, Re, Os, Tl and Pb, though seldom with some of them. Smaller ones, of up to about 7 meV per atom, also turned up with some of the other elements, most often Mo and W."}, "structure": {"cell": {"a": 7.042, "b": 4.485, "c": 5.537}, "sites": [["Y", "4c", 0.1824, 0.25, 0.1411], ["Pt", "4c", 0.0432, 0.25, 0.6542]], "relaxed_in": "r²SCAN+D4", "starting_structure": "a calculated one from the Materials Project", "before_relaxation": {"space_group": "Pnma", "cell": {"a": 7.046, "b": 4.514, "c": 5.552}, "sites": [["Y", "4c", 0.182, 0.25, 0.1396], ["Pt", "4c", 0.0428, 0.25, 0.6529]]}}, "values": {"volume_Å3_per_atom": 21.86, "density_g_per_cm3": 10.79, "formation_energy_eV_per_atom": -1.337, "band_gap_eV": 0.0, "magnetic_order": "none"}, "notes_on_the_results": {"notes": ["Relaxed YPt: space group Pnma, 8 atoms in the primitive cell, 21.86 Å³ per atom, 10.79 g/cm³", "Neighbours: Y has 7 Pt at 2.87 to 3.02 Å and 8 Y (4 at 3.69, 2 at 3.72 and 2 at 3.75 Å). Pt has 7 Y at 2.87 to 3.02 Å and 2 Pt at 2.88 Å.", "Formation energy: −1.337 eV per atom, from hcp Y (space group P6_3/mmc, ferromagnetic in r²SCAN+D4, unlike the real metal; the moments lower it by about 40 meV per atom) and fcc Pt (space group Fm-3m).", "Magnetism: no moments. No lower state came from starting with parallel or opposed spins.", "Band gap (r²SCAN+D4): none, so it is a metal. The density of states at the Fermi level, averaged over about 0.1 eV, is 0.56 per eV per atom."]}, "run_times": {"this_calculation": ["r²SCAN+D4 single point, 10 runs (8 atoms): from 6 s (180 k-points, light settings) to 16 s (180 k-points, spin-polarised, light settings) on 4 vCPUs (AMD EPYC), summing to 1.7 min.", "r²SCAN+D4 single point, 2 runs (16 atoms, 96 k-points, spin-polarised, light settings): 11 to 13 s each on 16 vCPUs.", "r²SCAN+D4 relaxation (8 atoms, 224 k-points, 6 steps): 19 s on 16 vCPUs (Intel Xeon).", "r²SCAN+D4 single point with band energies (8 atoms, 240 k-points, bands at 240 k-points): 6 s on 16 vCPUs (AMD EPYC).", "Together these used 20 vCPU-minutes."]}}